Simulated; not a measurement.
{"formula": "MgAgAu", "space_group": "Cmcm", "property": "electric field gradients and quadrupole couplings", "method": {"name": "r²SCAN", "program": "dft", "known_error": "These runs use's own PAW data, which differ from the ground state's."}, "notes": ["The gradients are for atoms at rest. Vzz is the tensor's principal value of largest size. A coupling is the size of eQVzz/h, for the isotope's tabulated quadrupole moment Q (Stone, IAEA, INDC(NDS)-0833, 2021).", "Spin–orbit coupling is left out, which can move the gradients at and beside Au. In our tests it moved some heavy elements' by next to nothing, and Bi's in Bi₂Se₃ by over half."], "caution": "Some of these results are doubtful; see the notes after them.", "values": {"sites": {"Mg": {"Vzz_1e21_V_per_m2": 0.34, "asymmetry": 0.73, "isotope": "25Mg", "quadrupole_coupling_size_MHz": 1.66, "highest_NQR_line_MHz": 0.459}, "Ag": {"Vzz_1e21_V_per_m2": 0.88, "asymmetry": 0.67}, "Au": {"Vzz_1e21_V_per_m2": -11.1, "asymmetry": 0.97, "Vzz_axis": "along b", "isotope": "197Au", "quadrupole_coupling_size_MHz": 146, "highest_NQR_line_MHz": 83.8}}}, "structure": {"cell": {"a": 3.813, "b": 12.98, "c": 4.202}, "sites": [["Mg", "4c", 0, 0.0873, 0.25], ["Ag", "4c", 0, 0.7509, 0.25], ["Au", "4c", 0, 0.4209, 0.25]], "relaxed_in": "r²SCAN", "starting_structure": "a calculated one from the Alexandria database"}, "ground_state": {"method": "r²SCAN", "program": "dft", "energy_above_hull_meV_per_atom": 35, "magnetic_order": "none"}, "notes_on_the_results": {"notes": ["By Löwdin's projections in the DFT code, Au's d orbitals hold 9.81 electrons, and dxy + dx²−y² − (dxz + dyz)/2 − dz² is +0.01, with z along the axis of Vzz. These counts move charge from anions to cations, so they compare only between sites with like neighbours, and to about 0.03 electron. A positive imbalance makes Vzz more positive, but uneven p orbitals, which aren't counted, often outweigh it.", "The gradient at Au is less sure than the known error says. Those of linear gold(I) were 11 to 38% too small, and those of square-planar gold(III) up to 1.9 mm/s off, most of all where the measured one is near zero.", "At Mg and Ag, a coarser mesh of k-points may change the gradient by up to a quarter, or by 0.04 × 10²¹ V/m² where it is small.", "Where the asymmetry is near 1, Vzz's sign and axis say little."]}, "run_times": {"this_property": ["r²SCAN single point with electric field gradients (6 atoms, 3,822 k-points): 78 s on 4 vCPUs (Intel Xeon).", "r²SCAN single point with electric field gradients on a coarser k-mesh as a check (6 atoms, 1,920 k-points): 52 s on 4 vCPUs (Intel Xeon).", "r²SCAN single point (6 atoms, 900 k-points): 22 s on 4 vCPUs (AMD EPYC).", "Together these used 10 vCPU-minutes."]}}